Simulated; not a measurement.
{"formula": "Ca4GdO(BO3)3", "space_group": "Cm", "property": "formation and cohesive energy", "units": {"formation energy": "eV per atom", "cohesive energy": "eV per atom"}, "notes": ["The measured volume is a single paper's, mostly at room temperature, and other papers' can differ from it by 1 or 2%.", "These energies are for 0 K, without zero-point motion, and without spin–orbit coupling unless their method names it.", "The starting structure is a measured one from the Crystallography Open Database, with 18 atoms in the primitive cell.", "Each ground state has the lowest of a few collinear magnetic orders, which needn't be the real crystal's.", "A method without structure_from relaxed the crystal itself. Its time sums all of its runs on this crystal, with any search of magnetic orders. A method with structure_from starts from that ground state, whose runs its time leaves out, and so does one with relaxed_again_from, which then relaxes the crystal by its own method. Runs on elements and free atoms, which many crystals share, are mostly left out too. Machines differ, so like runs' times can differ severalfold. K-points are counted before symmetry."], "calculated": {"the local density approximation": [{"method": "LDA", "program": "our DFT code", "notes": ["Its PAW files were made for PBE, and in tests two programs' LDA formation energies typically differed by 0.01 eV per atom, and by 0.02 in oxides."], "values": {"formation energy": -3.305}, "volume_above_measured_percent": -4.8, "magnetic_order": "antiferromagnetic", "vCPU_hours": 1.5, "longest_run": "Our DFT code, LDA single point with band energies (36 atoms, 96 k-points, bands at 30 k-points, spin-polarised): 98 s on 16 vCPUs (Intel Xeon)", "notes_on_the_results": {"notes": ["Its formation energy is from fcc Ca (space group Fm-3m), hcp Gd (space group P6_3/mmc, antiferromagnetic in LDA, unlike the real metal), α-rhombohedral B (space group R-3m) and O₂ molecules."]}}], "GGAs": [{"method": "BLYP", "program": "our DFT code", "values": {"formation energy": -3.147}, "volume_above_measured_percent": 5.4, "magnetic_order": "antiferromagnetic", "vCPU_hours": 1.3, "longest_run": "Our DFT code, BLYP single point with band energies (36 atoms, 90 k-points, bands at 68 k-points, spin-polarised): 81 s on 16 vCPUs (AMD EPYC)", "notes_on_the_results": {"notes": ["Its formation energy is from fcc Ca (space group Fm-3m), hcp Gd (space group P6_3/mmc, antiferromagnetic in BLYP, unlike the real metal), α-rhombohedral B (space group R-3m) and O₂ molecules."]}}, {"method": "PBE", "program": "our DFT code", "values": {"formation energy": -2.979}, "volume_above_measured_percent": 2.7, "magnetic_order": "antiferromagnetic", "vCPU_hours": 2.1, "longest_run": "Our DFT code, PBE single point with band energies (36 atoms, 96 k-points, bands at 106 k-points, spin-polarised): 2.5 min on 16 vCPUs (AMD EPYC)", "notes_on_the_results": {"notes": ["Its formation energy is from fcc Ca (space group Fm-3m), hcp Gd (space group P6_3/mmc, antiferromagnetic in PBE, unlike the real metal), α-rhombohedral B (space group R-3m) and O₂ molecules."]}}, {"method": "PBEsol", "program": "our DFT code", "values": {"formation energy": -3.045}, "volume_above_measured_percent": -1.2, "magnetic_order": "antiferromagnetic", "vCPU_hours": 2.3, "longest_run": "Our DFT code, PBEsol single point with band energies (36 atoms, 96 k-points, bands at 116 k-points, spin-polarised): 2.5 min on 16 vCPUs (AMD EPYC)", "notes_on_the_results": {"notes": ["Its formation energy is from fcc Ca (space group Fm-3m), hcp Gd (space group P6_3/mmc, antiferromagnetic in PBEsol, unlike the real metal), α-rhombohedral B (space group R-3m) and O₂ molecules."]}}, {"method": "revPBE", "program": "our DFT code", "values": {"formation energy": -2.843}, "volume_above_measured_percent": 5.6, "magnetic_order": "antiferromagnetic", "vCPU_hours": 2.2, "longest_run": "Our DFT code, revPBE single point with band energies (36 atoms, 96 k-points, bands at 29 k-points, spin-polarised): 2.9 min on 16 vCPUs (Intel Xeon)"}, {"method": "RPBE", "program": "our DFT code", "values": {"formation energy": -2.832}, "volume_above_measured_percent": 6.5, "magnetic_order": "antiferromagnetic", "vCPU_hours": 2.1, "longest_run": "Our DFT code, RPBE single point with band energies (36 atoms, 96 k-points, bands at 106 k-points, spin-polarised): 3.3 min on 16 vCPUs (Intel Xeon)"}], "GGAs with dispersion forces": [{"method": "BEEF-vdW", "program": "VASP 6.6.1", "values": {"formation energy": -3.036}, "volume_above_measured_percent": 4.0, "magnetic_order": "ferromagnetic, undecided", "notes_on_the_results": {"notes": ["Its formation energy is from fcc Ca (space group Fm-3m), hcp Gd (space group P6_3/mmc, antiferromagnetic in BEEF-vdW, unlike the real metal), α-rhombohedral B (space group R-3m) and O₂ molecules."]}}, {"method": "optB86b-vdW", "program": "VASP 6.6.1", "values": {"formation energy": -3.161}, "volume_above_measured_percent": 0.0, "magnetic_order": "ferromagnetic, undecided", "notes_on_the_results": {"notes": ["Its formation energy is from fcc Ca (space group Fm-3m), hcp Gd (space group P6_3/mmc, antiferromagnetic in optB86b-vdW, unlike the real metal), α-rhombohedral B (space group R-3m) and O₂ molecules."]}}, {"method": "optB88-vdW", "program": "VASP 6.6.1", "values": {"formation energy": -3.258}, "volume_above_measured_percent": 0.6, "magnetic_order": "ferromagnetic, undecided", "notes_on_the_results": {"notes": ["Its formation energy is from fcc Ca (space group Fm-3m), hcp Gd (space group P6_3/mmc, antiferromagnetic in optB88-vdW, unlike the real metal), α-rhombohedral B (space group R-3m) and O₂ molecules."]}}, {"method": "PBE+D3", "program": "our DFT code", "values": {"formation energy": -3.055}, "volume_above_measured_percent": 0.2, "magnetic_order": "antiferromagnetic", "vCPU_hours": 1.9, "longest_run": "Our DFT code, PBE+D3 single point with band energies (36 atoms, 96 k-points, bands at 106 k-points, spin-polarised): 2.4 min on 16 vCPUs (AMD EPYC)", "notes_on_the_results": {"notes": ["Its formation energy is from fcc Ca (space group Fm-3m), hcp Gd (space group P6_3/mmc, antiferromagnetic in PBE+D3, unlike the real metal), α-rhombohedral B (space group R-3m) and O₂ molecules."]}}, {"method": "rev-vdW-DF2", "program": "VASP 6.6.1", "values": {"formation energy": -3.153}, "volume_above_measured_percent": 0.2, "magnetic_order": "ferromagnetic, undecided", "notes_on_the_results": {"notes": ["Its formation energy is from fcc Ca (space group Fm-3m), hcp Gd (space group P6_3/mmc, antiferromagnetic in rev-vdW-DF2, unlike the real metal), α-rhombohedral B (space group R-3m) and O₂ molecules."]}}, {"method": "revPBE+D3", "program": "our DFT code", "values": {"formation energy": -2.988}, "volume_above_measured_percent": 0.5, "magnetic_order": "antiferromagnetic", "vCPU_hours": 2.7, "longest_run": "Our DFT code, revPBE+D3 single point with band energies (36 atoms, 96 k-points, bands at 106 k-points, spin-polarised): 3.4 min on 16 vCPUs (Intel Xeon)", "notes_on_the_results": {"notes": ["Its formation energy is from fcc Ca (space group Fm-3m), hcp Gd (space group P6_3/mmc, antiferromagnetic in revPBE+D3, unlike the real metal), α-rhombohedral B (space group R-3m) and O₂ molecules."]}}, {"method": "rVV10", "program": "VASP 6.6.1", "values": {"formation energy": -3.176}, "volume_above_measured_percent": 1.8, "magnetic_order": "ferromagnetic, undecided", "notes_on_the_results": {"notes": ["Its formation energy is from fcc Ca (space group Fm-3m), hcp Gd (space group P6_3/mmc, antiferromagnetic in rVV10, unlike the real metal), α-rhombohedral B (space group R-3m) and O₂ molecules."]}}, {"method": "vdW-DF-cx", "program": "VASP 6.6.1", "values": {"formation energy": -3.099}, "volume_above_measured_percent": -0.6, "magnetic_order": "ferromagnetic, undecided", "notes_on_the_results": {"notes": ["Its formation energy is from fcc Ca (space group Fm-3m), hcp Gd (space group P6_3/mmc, antiferromagnetic in vdW-DF-cx, unlike the real metal), α-rhombohedral B (space group R-3m) and O₂ molecules."]}}, {"method": "vdW-DF2", "program": "VASP 6.6.1", "values": {"formation energy": -3.323}, "volume_above_measured_percent": 5.6, "magnetic_order": "ferromagnetic, undecided", "notes_on_the_results": {"notes": ["Its formation energy is from fcc Ca (space group Fm-3m), hcp Gd (space group P6_3/mmc, antiferromagnetic in vdW-DF2, unlike the real metal), α-rhombohedral B (space group R-3m) and O₂ molecules."]}}, {"method": "vdW-DF3-opt2", "program": "VASP 6.6.1", "values": {"formation energy": -3.183}, "volume_above_measured_percent": -0.4, "magnetic_order": "ferromagnetic, undecided", "notes_on_the_results": {"notes": ["Its formation energy is from fcc Ca (space group Fm-3m), hcp Gd (space group P6_3/mmc, antiferromagnetic in vdW-DF3-opt2, unlike the real metal), α-rhombohedral B (space group R-3m) and O₂ molecules."]}}], "meta-GGAs": [{"method": "LAK", "program": "VASP 6.6.1", "values": {"formation energy": -3.218}, "volume_above_measured_percent": 1.6, "magnetic_order": "ferromagnetic, undecided"}, {"method": "r²SCAN", "program": "our DFT code", "values": {"formation energy": -3.217, "cohesive energy": 6.51}, "volume_above_measured_percent": 0.1, "magnetic_order": "antiferromagnetic", "vCPU_hours": 2.3, "longest_run": "Our DFT code, r²SCAN single point with band energies (36 atoms, 96 k-points, bands at 66 k-points, spin-polarised): 1.9 min on 16 vCPUs (AMD EPYC)"}, {"method": "r²SCAN", "program": "VASP 6.6.1", "values": {"formation energy": -3.221, "cohesive energy": 6.49}, "volume_above_measured_percent": -0.1, "magnetic_order": "ferromagnetic, undecided"}, {"method": "r²SCAN+D3", "program": "our DFT code", "values": {"formation energy": -3.256}, "volume_above_measured_percent": -1.0, "magnetic_order": "antiferromagnetic", "vCPU_hours": 3.8, "longest_run": "Our DFT code, r²SCAN+D3 single point with band energies (36 atoms, 96 k-points, bands at 66 k-points, spin-polarised): 3.1 min on 16 vCPUs (Intel Xeon)"}, {"method": "r²SCAN+D4", "program": "our DFT code", "values": {"formation energy": -3.247}, "volume_above_measured_percent": -0.7, "magnetic_order": "antiferromagnetic", "vCPU_hours": 3.0, "longest_run": "Our DFT code, r²SCAN+D4 single point with band energies (36 atoms, 96 k-points, bands at 66 k-points, spin-polarised): 2.2 min on 16 vCPUs (AMD EPYC)"}, {"method": "r²SCAN+rVV10", "program": "our DFT code", "values": {"formation energy": -3.261, "cohesive energy": 6.62}, "volume_above_measured_percent": -1.0, "magnetic_order": "antiferromagnetic", "vCPU_hours": 4.3, "longest_run": "Our DFT code, r²SCAN+rVV10 single point with band energies (36 atoms, 96 k-points, bands at 116 k-points, spin-polarised): 3.4 min on 16 vCPUs (AMD EPYC)"}], "hybrid functionals": [{"method": "B3LYP", "program": "our DFT code", "values": {"formation energy": -3.274}, "volume_above_measured_percent": 2.8, "magnetic_order": "antiferromagnetic", "vCPU_hours": 18, "longest_run": "Our DFT code, B3LYP relaxation (18 atoms, 18 k-points, spin-polarised, 8 steps): 21 min on 16 vCPUs (Intel Xeon)"}, {"method": "HSE06", "program": "our DFT code", "values": {"formation energy": -3.077}, "volume_above_measured_percent": 0.6, "magnetic_order": "antiferromagnetic", "vCPU_hours": 16, "longest_run": "Our DFT code, HSE06 relaxation (36 atoms, 9 k-points, spin-polarised, 10 steps): 24 min on 16 vCPUs (AMD EPYC)"}, {"method": "HSE06+D3", "program": "our DFT code", "values": {"formation energy": -3.164}, "volume_above_measured_percent": -2.2, "magnetic_order": "antiferromagnetic", "vCPU_hours": 24, "longest_run": "Our DFT code, HSE06+D3 relaxation (36 atoms, 10 k-points, spin-polarised, 7 steps): 26 min on 16 vCPUs (AMD EPYC)"}, {"method": "HSEsol", "program": "our DFT code", "values": {"formation energy": -3.15}, "volume_above_measured_percent": -2.1, "magnetic_order": "antiferromagnetic", "vCPU_hours": 17, "longest_run": "Our DFT code, HSEsol relaxation (36 atoms, 9 k-points, spin-polarised, 8 steps): 27 min on 16 vCPUs (Intel Xeon)"}, {"method": "PBE0", "program": "our DFT code", "values": {"formation energy": -3.09}, "volume_above_measured_percent": 0.6, "magnetic_order": "antiferromagnetic", "vCPU_hours": 16, "longest_run": "Our DFT code, PBE0 relaxation (36 atoms, 9 k-points, spin-polarised, 10 steps): 19 min on 16 vCPUs (AMD EPYC)"}, {"method": "r²SCAN0", "program": "our DFT code", "values": {"formation energy": -3.251}, "volume_above_measured_percent": -0.8, "magnetic_order": "antiferromagnetic, undecided", "vCPU_hours": 17, "longest_run": "Our DFT code, r²SCAN0 relaxation (36 atoms, 9 k-points, spin-polarised, 7 steps): 17 min on 16 vCPUs (AMD EPYC)", "notes_on_the_results": {"notes": ["Its formation energy is from fcc Ca (space group Fm-3m), hcp Gd (space group P6_3/mmc, antiferromagnetic in the lowest state that our search found in r²SCAN0, unlike the real metal), α-rhombohedral B (space group R-3m) and O₂ molecules."]}}, {"method": "r²SCANh", "program": "our DFT code", "values": {"formation energy": -3.232}, "volume_above_measured_percent": -0.3, "magnetic_order": "antiferromagnetic", "vCPU_hours": 15, "longest_run": "Our DFT code, r²SCANh relaxation (36 atoms, 9 k-points, spin-polarised, 5 steps): 15 min on 16 vCPUs (Intel Xeon)"}]}, "without_a_value": [{"methods": ["AM05 in VASP"], "why": "It ran, and gave no value of this that we count. Its report says: Elemental O couldn't be calculated in AM05, so there is no formation energy."}, {"methods": ["SCAN in VASP"], "why": "Our set-up doesn't run it."}, {"methods": ["revTPSS in VASP"], "why": "Our set-up doesn't run it."}, {"methods": ["MS2 in VASP"], "why": "Our set-up doesn't run it."}, {"methods": ["OFR2 in VASP"], "why": "Our set-up doesn't run it."}]}